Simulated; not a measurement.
{"formula": "RbLi2AsI6", "space_group": "R-3", "property": "relaxed structure and formation energy", "method": {"name": "r²SCAN+rVV10", "program": "our DFT code"}, "notes": ["A learned potential took the relaxation's first steps, and DFT finished it. No distortion of lower symmetry was looked for, except any that an order of spins or orbitals brings, so the crystal may be unstable against one.", "The values with spin–orbit coupling rest on a further run, with no atom moved. All the others leave it out. In our tests on six compounds, our DFT code and VASP differed by 0.01 eV per atom on average in the coupling's effect on the formation energy.", "The hull is built from a list of measured and predicted phases of these elements, in the same method. Most of those were relaxed by a learned potential and then loosely by DFT, which in a few left the potential's cell as it was.", "The formation energy is relative to bcc Rb, bcc Li, grey As and solid I₂.", "Our list of phases has no other structure of this formula, so none was compared.", "The gap of a halide in r²SCAN+rVV10 is typically 25 to 35% too narrow, by our tests.", "With spin–orbit coupling a gap in r²SCAN+rVV10 is usually too narrow, so it needn't be nearer the real one than the gap without."], "structure": {"cell": {"a": 7.29, "c": 25.491}, "sites": [["Rb", "3a", 0, 0, 0], ["Li", "6c", 0, 0, 0.1666], ["As", "3b", 0, 0, 0.5], ["I", "18f", 0.0096, 0.3269, 0.4351]], "relaxed_in": "r²SCAN+rVV10", "before_relaxation": {"source": "a calculated one from the Alexandria database", "space_group": "R-3", "cell": {"a": 7.389, "c": 26.469}, "sites": [["Rb", "3a", 0, 0, 0], ["Li", "6c", 0, 0, 0.1671], ["As", "3b", 0, 0, 0.5], ["I", "18f", 0.0056, 0.325, 0.4376]]}}, "values": {"formation_energy_eV_per_atom": -0.941, "energy_above_hull_meV_per_atom": 39, "cohesive_energy_eV_per_atom": 2.53, "band_gap_eV": 2.86, "gap_is_direct": false, "least_direct_gap_eV": 2.91, "density_g_per_cm3": 3.97, "volume_Å3_per_atom": 39.1, "magnetic_order": "none", "formation_energy_with_spin_orbit_eV_per_atom": -0.929, "band_gap_with_spin_orbit_eV": 2.63, "least_direct_gap_with_spin_orbit_eV": 2.68, "dimensions_of_bonding": 3, "is_polar": false, "nearest_neighbours_Å": {"As–I": 2.87, "Li–I": 2.93, "Rb–I": 3.62}, "neighbours": {"Rb": "6 I at 3.62 Å", "Li": "6 I (3 at 2.93 and 3 at 3.02 Å) [LiI₆ octahedron, angles 86 to 93°]", "As": "6 I at 2.87 Å [AsI₆ octahedron]", "I": "1 As at 2.87 Å, 2 Li at 2.93 and 3.02 Å and 1 Rb at 3.62 Å"}, "lowest_mixture_of_other_formulas": [{"formula": "Rb3As2I9", "space_group": "P6_3/mmc", "share_of_atoms": 0.467, "formation_energy_eV_per_atom": -0.873, "structure_is_from": "Alexandria"}, {"formula": "LiI", "space_group": "Fm-3m", "share_of_atoms": 0.4, "formation_energy_eV_per_atom": -1.365, "structure_is_from": "the Materials Project"}, {"formula": "AsI3", "space_group": "R-3", "share_of_atoms": 0.133, "formation_energy_eV_per_atom": -0.198, "structure_is_from": "the Materials Project"}], "energy_above_that_mixture_meV_per_atom": 39}, "notes_on_the_results": {"notes": ["Through its 6 I, Li shares edges with 3 Li and 3 As. Through its 6 I, As shares edges with 6 Li. That count leaves out Rb.", "No moments survive from a start with parallel spins.", "The band gap is indirect, from a point near k = (0.14, 0.14, 0.5) to the zone-boundary point k = (0.5, 0, 0.5). The least direct gap lies at a point near k = (0.18, 0.07, 1.04). Here k is in the reciprocal axes of the conventional cell."], "on_the_method": {"known_error": "On compounds with a large volume per atom in our tests, it missed measured formation enthalpies by 0.06 eV per atom and volumes by 1.7% on average. Its competing phases and elements may have used any of our builds. Put on one zero, their energies agreed within 0.13 meV per atom in nine of ten, but about one magnetic run in fifty ended in another state."}}, "run_times": {"relaxation_and_ground_state": ["The learned potential PET-MAD, first guess at the structure, which DFT may not use (10 atoms): 10 s on 4 vCPUs (AMD EPYC).", "Our DFT code, r²SCAN+rVV10 single point, 2 runs (10 atoms, 25 k-points): 6 s and 17 s (spin-polarised) on 4 vCPUs.", "Our DFT code, r²SCAN+rVV10 relaxation (10 atoms, 25 k-points, 6 steps): 13 s on 4 vCPUs (Intel Xeon).", "Our DFT code, r²SCAN+rVV10 relaxation (10 atoms, 100 k-points, 2 steps): 8 s on 16 vCPUs (Intel Xeon).", "Our DFT code, r²SCAN+rVV10 single point with band energies, 2 runs (10 atoms, 25 k-points): 10 s (bands at 52 k-points) and 18 s (bands at 67 k-points) on 16 vCPUs (Intel Xeon).", "Our DFT code, r²SCAN+rVV10 single point with band energies, 2 runs (10 atoms, 25 k-points, bands at 30 k-points): 12 to 14 s each on 4 vCPUs (AMD EPYC).", "Our DFT code, r²SCAN+rVV10+SOC single point with band energies, 2 runs (10 atoms, 25 k-points): 18 s (with a search for the band edges over many further k-points) and 20 s (bands at 12 k-points) on 16 vCPUs (Intel Xeon).", "Together these used 25 vCPU-minutes."]}}